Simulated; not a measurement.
{"formula": "Cu2AlF6", "space_group": "Pnnm", "property": "band gap and magnetic moments under pressure", "method": {"name": "r²SCAN, from cells of slightly less and more volume with the shape and atoms relaxed, at 0 K", "program": "dft", "known_error": "In our tests of r²SCAN on nine mostly stiff crystals without moments, the gap's dE/d ln V was on average 1.0 eV from the measured one and its dE/dP 7 meV per GPa, though a soft crystal's error per GPa can be many times that, and those tests say nothing of a magnet's slopes."}, "notes": ["The remaining notes are on the crystal's structure and ground state.", "r²SCAN can choose the wrong magnetic order, or give one to a crystal that really has none."], "caution": "Some of these results are doubtful; see the notes after them.", "structure": {"cell": {"a": 4.883, "b": 5.352, "c": 8.405}, "sites": [["Cu", "4e", 0, 0, 0.194], ["Al", "2c", 0, 0.5, 0], ["F", "4g", 0.1679, 0.1941, 0], ["F", "8h", 0.2244, 0.6215, 0.152]], "relaxed_in": "r²SCAN", "starting_structure": "a calculated one from the Alexandria database"}, "values": {"gap_slope_with_pressure_meV_per_GPa": -8.5, "gap_slope_with_log_volume_eV": 0.37, "least_direct_gap_slope_with_log_volume_eV": 0.44, "log_moment_slope_with_log_volume": 0.06, "hydrostatic_bulk_modulus_GPa": 42.9}, "ground_state": {"method": "r²SCAN", "program": "dft", "energy_above_hull_meV_per_atom": 90, "band_gap_eV": 0.1, "magnetic_order": "ferromagnetic"}, "notes_on_the_results": {"notes": ["With 1% less and more volume (steps of 0.01 in ln V), and the shape and atoms relaxed, in the same magnetic order, the pressure changes by +0.43 and −0.42 GPa, which is a bulk modulus of 42.9 GPa. Each 1% of volume changes a by 0.80%, b by 0.34% and c by −0.15%.", "The r²SCAN gap changes by −4 meV when squeezed and by +4 meV when stretched, so dE/d ln V is 0.37 eV and dE/dP is −8.5 meV per GPa.", "The least direct gap changes by −4 meV when squeezed and by +4 meV when stretched, so its dE/d ln V is 0.44 eV and its dE/dP is −10.3 meV per GPa.", "The integral of the spin density's size, which is 0.12 μB per atom, changes by −0.06% when squeezed and by +0.05% when stretched, so d ln m/d ln V is 0.06. The net moment doesn't change.", "A slope of under 1 eV in the volume is within the method's error, so even its sign is unsure.", "The remaining notes are on the crystal's structure and ground state.", "Without a U, the gap in r²SCAN of a compound with moments on an open d shell can be several times too narrow."]}, "run_times": {"this_property": ["r²SCAN relaxation in a fixed cell, 6 runs (18 atoms, 180 k-points, spin-polarised): from 19 s to 58 s (both of those: 4 steps) on 16 vCPUs, summing to 3.5 min.", "r²SCAN single point with band energies, 3 runs (18 atoms, 180 k-points, spin-polarised): from 17 s (bands at 137 k-points) to 36 s (bands at 125 k-points) on 16 vCPUs, summing to 83 s.", "Together these used 78 vCPU-minutes."]}}